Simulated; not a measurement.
{"formula": "CrTaO4", "space_group": "Cmmm", "property": "effective masses", "method": {"name": "r²SCAN+U without spin–orbit coupling or phonons, as the bare bands' conductivity masses, averaged over each edge's carriers at 300 K", "program": "The DFT code and BoltzTraP2 26.3.1", "known_error": "We have no test on magnets, whose masses depend strongly on the functional and the U."}, "notes": ["A carrier's mass is the harmonic mean over directions.", "The distance to the next band is the least at one k-point, among the states within 0.1 eV of the edge.", "The masses are averaged over magnetic domains.", "The moments are held in their order, which a real crystal may have lost at 300 K. Another order, even of nearly the same energy, can halve or double a heavy mass.", "These masses can depend strongly on the U, and with the same U two codes differed by a quarter in one of our tests. Real carriers in such a crystal may hop as small polarons, which are left out.", "The remaining notes are on the crystal's structure and ground state.", "In our tests on oxides, the gap in r²SCAN with a U missed measured ones by 0.5 eV on average, and was about as often too wide as too narrow.", "r²SCAN+U can choose the wrong magnetic order, or give one to a crystal that really has none."], "caution": "Some of these results are doubtful; see the notes after them.", "values": {"electron_mass_mₑ": 0.78, "electron_masses_by_direction_mₑ": {"along b": 0.43, "along c": 0.73, "along a": 6.6}, "electron_density_of_states_mass_mₑ": 1.2, "effective_density_of_conduction_states_at_300_K_per_cm3": 3.2e+19, "distance_to_the_next_conduction_band_of_its_spin_eV": 0.75, "hole_mass_mₑ": 3.0, "hole_masses_by_direction_mₑ": {"along c": 2.0, "along b": 3.6, "along a": 4.1}, "hole_density_of_states_mass_mₑ": 3.2, "effective_density_of_valence_states_at_300_K_per_cm3": 1.5e+20, "distance_to_the_next_valence_band_of_its_spin_eV": 0.79}, "structure": {"cell": {"a": 6.471, "b": 6.583, "c": 3.06}, "sites": [["Cr", "2a", 0, 0, 0], ["Ta", "2c", 0.5, 0, 0.5], ["O", "4h", 0.1968, 0, 0.5], ["O", "4i", 0, 0.3051, 0]], "relaxed_in": "r²SCAN+U (U = 1 eV on Cr)", "starting_structure": "a calculated one from the Alexandria database"}, "ground_state": {"method": "r²SCAN+U", "program": "dft", "energy_above_hull_meV_per_atom": 24, "magnetic_order": "antiferromagnetic"}, "notes_on_the_results": {"notes": ["The gap of these bands, 1.38 eV, is well under HSE06's, 2.68, but HSE06 can overstate the gaps of such compounds, so either may be the nearer.", "The magnetic cell is twice as large as the crystal's primitive cell. That folds the bands, so the next band can be the same one, brought from another wavevector.", "The remaining notes are on the crystal's structure and ground state.", "The crystal lies 24 meV per atom above another structure of this formula, one from the Materials Project in space group I4_1md."]}, "run_times": {"this_property": ["r²SCAN+U single point with band energies, 5 runs (12 atoms, 288 k-points, spin-polarised): from 12 s (bands at 265 k-points) to 20 s (bands at 275 k-points) on 16 vCPUs (AMD EPYC), summing to 79 s.", "BoltzTraP2, band interpolation and Boltzmann transport (12 atoms, 4 bands, 629 irreducible k-points): 7 s on 4 vCPUs (Intel Xeon).", "Together these used 22 vCPU-minutes."]}}